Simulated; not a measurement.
{"formula": "PuPd2Si2", "space_group": "I4/mmm", "property": "altermagnetism and spin splitting", "method": {"name": "r²SCAN", "program": "dft", "known_error": "Its classing of a given order agreed with a second analysis for all 137 antiferromagnets in our tests, so it is as sure as the calculated order and structure."}, "notes": ["These values belong to the calculated collinear order, which may well not be the real one, and another order would have others.", "In the calculated order, spins are opposed in half of the Pu–Pu pairs at 4.14 Å and in half at 5.83 Å. The real crystal's pattern can be another.", "The values leave out spin–orbit coupling.", "The remaining notes are on the crystal's structure and ground state.", "A partly filled 5f shell has several states in r²SCAN, and a calculation can end in one that is up to 0.1 eV per atom above the lowest, with another gap and another ranking of the magnetic orders. In our tests, r²SCAN's volumes for metals with moments on plutonium ran from 6% too small to 10% too large.", "The moments on plutonium are the spins alone, without the orbital moment, which opposes the spin and is usually as large or larger. The real moments on plutonium, and their order, may be quite different, and in many such metals they vanish. With five 5f electrons plutonium's real moment is about 1 μB at most, and with six it is zero, so a larger spin here doesn't mean a larger real moment.", "DFT can miss strong correlation in the 5f bands of plutonium, so the real states at the Fermi level may be quite different.", "r²SCAN can give a metal moments that are too large, or that the real one lacks, and can choose the wrong order."], "caution": "The crystal's structure or ground state is in some doubt; see the notes after the results.", "values": {"is_altermagnet": false, "largest_spin_moment_within_a_sphere_μB": 4.9}, "structure": {"cell": {"a": 4.138, "c": 10.077}, "sites": [["Pu", "2a", 0, 0, 0], ["Pd", "4d", 0, 0.5, 0.25], ["Si", "4e", 0, 0, 0.3843]], "relaxed_in": "r²SCAN", "starting_structure": "a calculated one from the Materials Project"}, "ground_state": {"method": "r²SCAN", "program": "dft", "energy_above_hull_meV_per_atom": 0, "magnetic_order": "antiferromagnetic"}, "notes_on_the_results": {"notes": ["It isn't an altermagnet, since a translation takes one spin's atoms to the other's, which makes the two spins' bands the same at every k-point. None of the orders that were searched is one.", "The remaining notes are on the crystal's structure and ground state.", "In its magnetic order, a distortion strains the crystal by up to 0.3% and shifts atoms by up to 0.03 Å, which is averaged out in the structure that is given.", "Spin–orbit coupling takes the ground state's density of states at the Fermi level from 0.85 to 0.67 per eV per atom. So large a change may come from a sharp peak, and is then unreliable."]}}